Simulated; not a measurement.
{"formula": "La2CuRuO6", "space_group": "C2/m", "property": "magnetic moments under pressure", "method": {"name": "r²SCAN, from cells of slightly less and more volume with the shape and atoms relaxed, at 0 K", "program": "dft", "known_error": "In our tests of r²SCAN on three strongly magnetic metals, the net moment's fall with pressure was within 12% of the measured one in two of them, but three times too small in YFe₂, and in 29 crystals whose d ln m/d ln V was 1 or more, another meta-GGA found no magnetic order in half, and typically differed by a factor of two in the rest."}, "notes": ["The remaining notes are on the crystal's structure and ground state.", "r²SCAN binds monovalent Cu in oxides too weakly against divalent Cu and the metal, by about 0.1 eV for each Cu atom in our test against measurement. So it makes Cu₂O unstable against CuO and Cu, though the real one is stable.", "Without a U, r²SCAN can turn an insulating oxide or halide with moments into a metal.", "r²SCAN can give a metal moments that are too large, or that the real one lacks, and can choose the wrong order."], "caution": "Some of these results are doubtful; see the notes after them.", "structure": {"cell": {"a": 9.943, "b": 5.426, "c": 5.588, "beta": 123.96}, "sites": [["La", "4i", 0.2508, 0, 0.7401], ["Cu", "2a", 0, 0, 0], ["Ru", "2d", 0, 0.5, 0.5], ["O", "4i", 0.2659, 0, 0.1722], ["O", "8j", 0.0545, 0.2511, 0.3085]], "relaxed_in": "r²SCAN", "starting_structure": "a calculated one from the Alexandria database"}, "values": {"log_moment_slope_with_log_volume": 0.06, "hydrostatic_bulk_modulus_GPa": 136}, "ground_state": {"method": "r²SCAN", "program": "dft", "energy_above_hull_meV_per_atom": 29, "magnetic_order": "ferromagnetic", "kind_of_order_is_decided_in_this_method": false}, "notes_on_the_results": {"notes": ["With 2% less and more volume (steps of 0.02 in ln V), and the shape and atoms relaxed, in the same magnetic order, the pressure changes by +2.89 and −2.55 GPa, which is a bulk modulus of 136 GPa. Each 1% of volume changes a by 0.45%, b by 0.25% and c by 0.06%, and the angles too.", "The integral of the spin density's size, which is 0.31 μB per atom, changes by −0.13% when squeezed and by +0.13% when stretched, so d ln m/d ln V is 0.06. The net moment doesn't change.", "Its elastic constants didn't settle whether the structure is mechanically stable, and these results are for it with its symmetry kept.", "The remaining notes are on the crystal's structure and ground state.", "The magnetic order is undecided, since the lowest states are too close to rank with confidence.", "The gap depends on the order: in r²SCAN and on the same k-points, another state, with opposed spins and no net moment, has a gap of 0.24 eV.", "The ground state leaves out spin–orbit coupling, which is strong on Ru, and can change or remove the moments, and with them the order and any gap."]}, "run_times": {"this_property": ["r²SCAN relaxation in a fixed cell, 9 runs (10 atoms, 9×9×9 k-mesh, spin-polarised): from 29 s (2 steps) to 1.8 min (4 steps) on 16 vCPUs, summing to 7.8 min."]}}